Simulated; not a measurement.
{"material": "amorphous SiO₂/largely crystalline HfO₂ with an oxide layer of 75% Ga and 25% Tl", "family": "dipole layers between amorphous silica and largely crystalline hafnia", "design": {"dopant": "Tl", "codopant": "Ga", "share": 75}, "added_cations_1e14_per_cm2": {"Ga": 5.44, "Tl": 1.81}, "method": "Learned potentials made this structure. NEP89 quenched the two films, and PET-MAD relaxed them, and then, with every mass set to 25 u, melted the middle of the stack at 5000 K, held it at 3200 K for 4.5 ps, cooled it to 1400 K in 9 ps and then to 100 K, and relaxed it. r²SCAN at 500 eV (PAW, Γ point, dipole correction) then relaxed it for up to 12 steps, towards 0.12 eV/Å. Atoms tagged 0 stayed where the potentials put them, and those tagged 2 moved as one body. The undoped stacks' and crystalline oxides' values were calculated beforehand in the DFT code, with the same PAW files. A threshold shift is the vacuum step of a blank, which is the same stack with a layer of HfO₂, less this stack's.", "check_against_measurements": "This method missed its check: for six elements, differences between mean shifts were 0.32 V off, where 0.25 was allowed and predicting no change gives 0.44. That supports a large change's direction, and not its size. The other quantities are unchecked. No measured shift was compared for Ga. No measured shift was compared for Tl.", "limits": "There is no silicon channel, gate metal or fixed charge, and the layer was put at the interface by hand. The potentials have no explicit long-range electrostatics. PET-MAD's energies favour large dipoles more than r²SCAN's do, so it probably exaggerates differences between layers. The slab's free faces can set its gap. The melt's height is fixed by an assumed volume for each oxide, which the added thickness mostly repeats.", "note": "This is one small glass. Its step scatters from glass to glass by 0.6 to 1.2 V, depending on the layer, so only the mean of many is a prediction. A state's shares are as the DFT code divides it among the atoms, and another division would give other shares.", "zero_of_the_shifts": "The blank only adds HfO₂ to HfO₂, which should shift nothing, yet its vacuum step lies 0.26 ± 0.05 V from that of the stack with no layer, for an unknown cause. So the zero of these shifts is unsure by about that much, and those from the blank were mostly more negative than the measured ones.", "threshold_shift_of_all_cells_V": {"mean": -0.435, "standard_error": 0.077, "cells": 125, "mean_from_the_stack_with_no_layer": -0.174}, "r2SCAN": {"vacuum_step_hafnia_less_silica_eV": 0.466, "slab_gap_eV": 3.099, "highest_filled_state_shares": {"O": 0.65, "Si": 0.0, "Hf": 0.04, "Ga": 0.01, "Tl": 0.28}, "lowest_empty_state_shares": {"O": 0.43, "Si": 0.03, "Hf": 0.22, "Ga": 0.01, "Tl": 0.31}, "threshold_shift_V": -2.361, "largest_force_left_eV_per_angstrom": 0.104, "dopants": {"Ga": {"effective_coordination_number": 4.14, "oxygen_bond_angstrom": 1.886, "share_of_its_oxygens_on_Si": 0.28, "share_of_its_oxygens_on_Hf": 0.84}, "Tl": {"effective_coordination_number": 7.5, "oxygen_bond_angstrom": 2.9, "share_of_its_oxygens_on_Si": 0.75, "share_of_its_oxygens_on_Hf": 0.31}}, "Si_O_Si_bridges": 43, "oxygens_on_one_Si": 10, "O_O_bonds": 0}, "structure_from_the_learned_potentials": {"cell_angstrom": [10.5, 10.5, 29.0], "elements": "O O O O Si Si O Si Si Si Si O O Si O O O O Si O O O Si O O O Si Si O Si Si Si Si O O O O Si O O O Si O Si O O O O Si O O O O O O Si Si O Si O O O O O Si O O O O Si O O Hf O O O O O O O O O O O O O O Hf O Hf O Hf O O Hf O O O O O Hf Hf O Hf O O O O O Hf O Hf Hf Hf O Hf O Hf O Hf O O O O O O Hf Hf Hf O Hf O O O Hf Hf Hf O O O O Hf Hf O O Ga O O Ga O Tl O O Ga Ga Ga Tl O O O Ga O", "tags": "111001101011111101001001001001000101011101111011100000110100111010100101112111121122211222112212121121212222222112221212121211122212112121121112111111111111111111", "positions_angstrom": [[1.74, 3.132, 10.388], [9.929, 7.604, 12.032], [1.959, 4.686, 13.79], [1.158, 9.436, 7.452], [10.282, 9.322, 8.258], [6.918, 5.572, 12.566], [4.324, 0.912, 13.876], [3.871, 9.848, 6.766], [1.595, 1.763, 11.196], [7.702, 5.45, 6.717], [3.75, 0.205, 9.648], [4.971, 7.234, 11.294], [1.225, 5.53, 11.411], [9.257, 7.12, 13.424], [4.598, 8.94, 13.2], [10.356, 3.532, 12.338], [6.388, 6.367, 6.518], [0.757, 9.724, 12.464], [8.786, 3.986, 9.11], [4.925, 8.612, 6.596], [10.232, 4.637, 9.413], [4.45, 1.598, 9.087], [5.206, 7.167, 7.279], [0.05, 1.258, 11.135], [5.641, 7.363, 8.844], [8.546, 9.056, 5.678], [4.211, 8.615, 11.646], [4.771, 2.083, 7.574], [7.656, 3.997, 5.983], [1.217, 4.601, 10.023], [1.164, 9.407, 5.84], [3.706, 4.853, 8.174], [9.131, 0.048, 6.081], [4.758, 5.012, 9.454], [3.899, 6.18, 7.239], [8.297, 3.308, 10.495], [9.299, 10.493, 7.711], [8.782, 3.251, 12.062], [6.764, 10.46, 13.68], [5.588, 4.97, 13.277], [9.624, 7.906, 7.797], [10.181, 10.168, 11.313], [2.708, 8.292, 11.192], [8.247, 0.438, 13.268], [4.681, 9.928, 10.736], [0.422, 7.996, 5.432], [2.394, 0.64, 10.36], [6.786, 5.679, 10.928], [5.543, 6.322, 10.092], [3.931, 3.467, 7.342], [6.352, 2.299, 7.442], [4.395, 0.877, 6.531], [0.125, 0.099, 5.374], [2.744, 9.601, 5.581], [5.244, 9.685, 15.722], [2.863, 1.606, 14.095], [9.46, 7.758, 6.162], [8.688, 10.091, 11.938], [7.792, 2.586, 6.788], [8.871, 6.288, 5.942], [8.006, 4.422, 12.806], [8.091, 1.957, 12.706], [7.639, 6.869, 13.255], [8.246, 1.367, 5.799], [5.26, 10.09, 14.19], [8.867, 2.793, 8.0], [2.367, 2.003, 12.597], [2.251, 5.004, 8.873], [7.91, 5.144, 8.323], [0.679, 4.857, 12.865], [3.472, 9.816, 8.354], [10.388, 9.426, 9.876], [0.746, 9.471, 14.608], [4.653, 3.266, 17.919], [1.373, 9.465, 23.623], [6.88, 4.021, 18.778], [2.168, 9.018, 16.056], [1.78, 7.78, 13.899], [8.18, 6.152, 19.997], [6.615, 5.967, 23.626], [2.582, 9.112, 19.728], [0.122, 3.128, 15.379], [1.687, 7.715, 21.806], [9.43, 9.47, 23.573], [9.427, 5.974, 23.58], [10.112, 4.536, 18.158], [1.19, 5.964, 16.103], [5.468, 0.717, 23.194], [4.217, 4.224, 21.613], [8.059, 5.97, 22.104], [10.377, 9.804, 19.331], [3.915, 7.6, 19.391], [4.217, 0.717, 21.608], [6.943, 4.219, 21.81], [7.181, 7.654, 18.867], [6.942, 0.718, 21.81], [5.378, 8.657, 18.473], [4.173, 5.977, 23.571], [3.255, 2.898, 15.037], [3.074, 2.746, 19.967], [5.471, 4.219, 23.197], [2.873, 2.269, 18.146], [6.941, 7.719, 21.812], [4.842, 4.421, 19.578], [1.69, 0.717, 21.806], [9.47, 0.719, 21.62], [9.429, 2.468, 23.574], [6.616, 9.469, 23.626], [1.688, 4.221, 21.8], [2.805, 9.466, 22.09], [4.174, 9.47, 23.563], [8.496, 0.372, 19.045], [2.706, 7.111, 15.663], [0.225, 0.717, 23.201], [9.469, 4.221, 21.621], [5.467, 7.718, 23.198], [10.092, 5.738, 13.677], [0.225, 4.218, 23.201], [0.579, 6.294, 20.032], [0.223, 7.716, 23.204], [3.465, 0.339, 17.756], [1.372, 5.964, 23.624], [7.83, 9.258, 20.054], [1.372, 2.471, 23.617], [8.424, 2.302, 19.982], [6.336, 3.227, 15.838], [8.787, 4.262, 19.524], [2.808, 5.968, 22.092], [8.057, 9.469, 22.102], [4.175, 2.469, 23.562], [1.28, 5.752, 18.284], [6.616, 2.468, 23.621], [8.6, 1.811, 17.336], [2.86, 7.208, 17.728], [8.06, 2.468, 22.1], [1.567, 9.716, 17.968], [2.806, 2.47, 22.088], [8.052, 9.397, 17.645], [9.536, 8.088, 14.731], [9.47, 7.716, 21.62], [3.138, 5.673, 19.765], [4.89, 4.18, 14.986], [10.132, 1.452, 16.215], [4.217, 7.717, 21.61], [1.059, 1.253, 17.72], [1.58, 4.162, 15.582], [1.676, 0.784, 14.782], [5.583, 6.296, 19.359], [9.256, 8.279, 16.789], [4.245, 5.838, 15.674], [8.589, 4.845, 15.935], [10.411, 9.861, 16.464], [8.059, 6.917, 17.268], [5.212, 10.222, 17.499], [1.258, 7.835, 12.107], [6.589, 2.614, 17.577], [5.512, 2.49, 11.53], [9.407, 0.444, 14.399], [2.136, 3.991, 17.376], [6.378, 0.918, 18.274], [10.388, 7.971, 19.9], [0.239, 7.72, 17.932]]}, "structure_after_r2SCAN": {"cell_angstrom": [10.5, 10.5, 29.0], "elements": "O O O O Si Si O Si Si Si Si O O Si O O O O Si O O O Si O O O Si Si O Si Si Si Si O O O O Si O O O Si O Si O O O O Si O O O O O O Si Si O Si O O O O O Si O O O O Si O O Hf O O O O O O O O O O O O O O Hf O Hf O Hf O O Hf O O O O O Hf Hf O Hf O O O O O Hf O Hf Hf Hf O Hf O Hf O Hf O O O O O O Hf Hf Hf O Hf O O O Hf Hf Hf O O O O Hf Hf O O Ga O O Ga O Tl O O Ga Ga Ga Tl O O O Ga O", "tags": "111001101011111101001001001001000101011101111011100000110100111010100101112111121122211222112212121121212222222112221212121211122212112121121112111111111111111111", "positions_angstrom": [[1.65, 3.102, 10.328], [9.765, 7.559, 11.935], [1.782, 4.636, 13.767], [1.158, 9.436, 7.452], [10.282, 9.322, 8.258], [6.74, 5.514, 12.581], [4.111, 0.866, 13.79], [3.871, 9.848, 6.766], [1.476, 1.736, 11.137], [7.702, 5.45, 6.717], [3.712, 0.221, 9.644], [4.801, 7.196, 11.244], [1.15, 5.499, 11.386], [9.086, 7.076, 13.326], [4.389, 8.88, 13.152], [10.21, 3.508, 12.265], [6.388, 6.367, 6.518], [0.606, 9.696, 12.413], [8.786, 3.986, 9.11], [4.925, 8.612, 6.596], [10.221, 4.653, 9.361], [4.45, 1.598, 9.087], [5.206, 7.167, 7.279], [-0.064, 1.228, 11.045], [5.641, 7.363, 8.844], [8.546, 9.056, 5.678], [4.043, 8.579, 11.593], [4.771, 2.083, 7.574], [7.656, 3.997, 5.983], [1.19, 4.593, 9.996], [1.164, 9.407, 5.84], [3.706, 4.853, 8.174], [9.131, 0.048, 6.081], [4.756, 4.994, 9.429], [3.899, 6.18, 7.239], [8.216, 3.343, 10.459], [9.299, 10.493, 7.711], [8.633, 3.222, 12.034], [6.544, 10.417, 13.536], [5.387, 4.933, 13.263], [9.624, 7.906, 7.797], [10.05, 10.15, 11.268], [2.546, 8.283, 11.105], [8.041, 0.373, 13.147], [4.585, 9.899, 10.736], [0.422, 7.996, 5.432], [2.33, 0.647, 10.309], [6.69, 5.674, 10.946], [5.485, 6.321, 10.086], [3.931, 3.467, 7.342], [6.352, 2.299, 7.442], [4.395, 0.877, 6.531], [0.125, 0.099, 5.374], [2.744, 9.601, 5.581], [5.03, 9.663, 15.632], [2.646, 1.545, 14.056], [9.46, 7.758, 6.162], [8.534, 10.043, 11.822], [7.792, 2.586, 6.788], [8.871, 6.288, 5.942], [7.799, 4.33, 12.808], [7.926, 1.89, 12.569], [7.469, 6.82, 13.218], [8.246, 1.367, 5.799], [5.052, 10.049, 14.105], [8.867, 2.793, 8.0], [2.179, 1.99, 12.56], [2.251, 5.004, 8.873], [7.91, 5.144, 8.323], [0.531, 4.824, 12.808], [3.472, 9.816, 8.354], [10.349, 9.386, 9.862], [0.527, 9.41, 14.543], [4.294, 3.248, 17.716], [0.909, 9.38, 23.453], [6.516, 3.967, 18.617], [1.881, 8.926, 15.984], [1.572, 7.712, 13.806], [7.758, 6.082, 19.818], [6.152, 5.882, 23.456], [2.193, 9.024, 19.606], [-0.184, 3.037, 15.235], [1.224, 7.63, 21.636], [8.967, 9.385, 23.403], [8.963, 5.889, 23.411], [9.726, 4.461, 17.98], [0.866, 5.9, 15.987], [5.004, 0.632, 23.024], [3.754, 4.139, 21.443], [7.596, 5.886, 21.934], [10.012, 9.71, 19.233], [3.547, 7.52, 19.273], [3.754, 0.632, 21.438], [6.479, 4.134, 21.64], [6.794, 7.573, 18.685], [6.478, 0.634, 21.64], [4.997, 8.577, 18.33], [3.71, 5.892, 23.401], [3.012, 2.818, 15.018], [2.719, 2.663, 19.788], [5.008, 4.134, 23.028], [2.551, 2.189, 17.976], [6.478, 7.634, 21.642], [4.452, 4.337, 19.427], [1.227, 0.632, 21.636], [9.006, 0.634, 21.45], [8.966, 2.384, 23.405], [6.152, 9.384, 23.456], [1.224, 4.136, 21.63], [2.342, 9.382, 21.92], [3.711, 9.385, 23.393], [8.143, 0.301, 18.969], [2.414, 7.02, 15.592], [-0.239, 0.632, 23.031], [9.005, 4.136, 21.451], [5.003, 7.633, 23.028], [9.91, 5.691, 13.57], [-0.238, 4.133, 23.032], [0.114, 6.154, 19.896], [-0.241, 7.631, 23.034], [3.13, 0.254, 17.628], [0.908, 5.879, 23.454], [7.404, 9.176, 19.886], [0.908, 2.386, 23.447], [8.026, 2.247, 19.819], [6.071, 3.135, 15.713], [8.419, 4.206, 19.372], [2.344, 5.884, 21.923], [7.594, 9.384, 21.932], [3.711, 2.384, 23.392], [0.906, 5.676, 18.175], [6.152, 2.383, 23.452], [8.26, 1.732, 17.218], [2.486, 7.124, 17.629], [7.596, 2.383, 21.93], [1.213, 9.645, 17.879], [2.343, 2.385, 21.918], [7.714, 9.364, 17.505], [9.33, 8.047, 14.619], [9.006, 7.631, 21.45], [2.724, 5.598, 19.626], [4.61, 4.134, 14.973], [9.804, 1.384, 16.124], [3.753, 7.632, 21.44], [0.716, 1.193, 17.619], [1.239, 4.092, 15.511], [1.459, 0.714, 14.712], [5.18, 6.211, 19.2], [8.922, 8.247, 16.671], [4.001, 5.809, 15.641], [8.278, 4.808, 15.841], [10.114, 9.802, 16.357], [7.682, 6.889, 17.07], [4.884, 10.165, 17.405], [1.094, 7.816, 12.024], [6.294, 2.53, 17.456], [5.336, 2.484, 11.658], [9.17, 0.374, 14.29], [1.764, 3.923, 17.287], [6.018, 0.87, 18.194], [10.004, 7.874, 19.791], [-0.121, 7.65, 17.817]]}, "run_times": ["melt and quench of 2 cells with the learned potential PET-MAD, 64 runs (162 atoms): 3,101 to 7,456 s each on 4 vCPUs (AMD EPYC, Intel Xeon).", "r²SCAN relaxation, 126 runs (162 atoms): 112 to 1,014 s each on 16 vCPUs (AMD EPYC, Intel Xeon).", "HSE06 single point, 4 runs (162 atoms): 435 to 557 s each on 16 vCPUs (AMD EPYC)."]}